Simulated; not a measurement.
{"formula": "C6H12K2MnN8O16", "space_group": "P-1", "property": "magnetocrystalline anisotropy and orbital moments", "method": {"name": "r²SCAN with spin–orbit coupling, in the projected form, by second variation", "program": "dft", "known_error": "On insulators with first-row d³ or high-spin d⁵ ions in our tests, it missed the measured anisotropy by up to 0.35 meV per magnetic atom. On eight of those in the DFT code, second variation missed by up to 0.13 meV, which was half of that crystal's measured value, and gave the wrong sign for one with a tiny anisotropy. r²SCAN has no unique form for spins that can tilt. On 60 random magnets with small cells, in the DFT code but with older PAW data and coarser k-meshes, the spin–orbit part in its multicollinear form, which we trust less, differed from the projected form's by a median of 21%, and had the other sign for 6. In the projected form, second variation came within 10% of self-consistent runs for 56 of the 58 of those that had both."}, "notes": ["These values belong to the calculated collinear order, which may well not be the real one, and another order would have others.", "The anisotropy is for 0 K, and includes the dipolar energy.", "The remaining notes are on the crystal's structure and ground state.", "In our tests on oxides of divalent Mn or Ni, the gap in r²SCAN with a U was mostly too narrow, by up to 1.8 eV.", "r²SCAN+U+rVV10 can choose the wrong magnetic order, or give one to a crystal that really has none."], "caution": "Some of these results are doubtful; see the notes after them.", "structure": {"cell": {"a": 7.233, "b": 8.001, "c": 8.282, "alpha": 85.65, "beta": 79.15, "gamma": 78.51}, "sites": [["K", "2i", 0.0307, 0.2472, 0.4701], ["Mn", "1a", 0, 0, 0], ["C", "2i", 0.1901, 0.5818, 0.0248], ["C", "2i", 0.2874, 0.6847, 0.9], ["C", "2i", 0.4127, 0.5522, 0.8051], ["O", "2i", -0.0036, 0.2081, 0.8141], ["O", "2i", 0.0036, 0.4724, 0.7361], ["O", "2i", 0.1507, 0.1215, 0.1432], ["O", "2i", 0.2416, 0.9398, 0.5316], ["O", "2i", 0.2648, 0.8462, 0.8814], ["O", "2i", 0.3407, 0.5625, 0.3922], ["O", "2i", 0.412, 0.2859, 0.3716], ["O", "2i", 0.4658, 0.934, 0.2252], ["N", "2i", 0.0586, 0.6333, 0.1619], ["N", "2i", 0.2544, 0.412, 0.0002], ["N", "2i", 0.3873, 0.3953, 0.8686], ["N", "2i", 0.4399, 0.4321, 0.3273], ["H", "2i", 0.1889, 0.231, 0.0965], ["H", "2i", 0.27, 0.0454, 0.1669], ["H", "2i", 0.3034, 0.9021, 0.6252], ["H", "2i", 0.3446, 0.9262, 0.4356], ["H", "2i", 0.4371, -0.0039, 0.81], ["H", "2i", 0.5204, 0.8151, 0.1926]], "relaxed_in": "r²SCAN+U+rVV10 (U = 1.7 eV on Mn)", "starting_structure": "a measured one from the Crystallography Open Database"}, "values": {"anisotropy_constant_MJ_per_m3": 0.015, "anisotropy_energy_meV_per_magnetic_atom": 0.042, "easy_axis": "[1 −0.22 0.58]", "hard_axis": "[−0.89 −0.19 1]", "direction_is_clear_of_the_known_error": false, "spin_magnetisation_T": 0.13}, "ground_state": {"method": "r²SCAN+U+rVV10", "program": "dft", "energy_above_hull_meV_per_atom": 414, "magnetic_order": "ferromagnetic", "kind_of_order_is_decided_in_this_method": false}, "notes_on_the_results": {"notes": ["Spin–orbit coupling is added to the collinear state by second variation. In r²SCAN the spin moments within atomic spheres are Mn 4.20 μB. This calculation leaves out the U, so its moments and gap differ from the ground state's. Without spin–orbit coupling, and on a rough k-mesh, the gap is about 0.9 eV.", "The easiest direction comes out as [1 −0.22 0.58]. Spins along [−0.18 1 0.19] cost 0.042 meV per magnetic atom more, and along [−0.89 −0.19 1], the hardest, 0.079. The barrier between the first two is K = 0.0147 MJ/m³. K is less than semilocal functionals usually miss by in an insulator, so which direction is easier isn't settled.", "In meV per magnetic atom, the energy along [−0.18 1 0.19] less that along [1 −0.22 0.58] is made of +0.041 from spin–orbit coupling in second variation and +0.002 from the dipolar fields between the atoms (without a sample's shape). Half the change in each element's spin–orbit energy is K +0.000, Mn +0.038, C +0.000, O +0.003, N −0.001, H +0.000. That splits what two elements cause together equally between them, and would add up to the first part if second order were exact.", "Orbital moments projected on orthogonalised (Löwdin) atomic orbitals are all under 0.002 μB.", "The anisotropy field 2|K|/M would be 0.291 T and the hardness 1.07, but no field, magnetic hardness or energy product is given as a value, since K's sign isn't settled.", "The dipolar part is summed over the spin density of the run without spin–orbit coupling. It leaves out each atom's field on itself, taking an atom to be all the points that lie nearest to it. With touching spheres as the atoms, it would be +0.001 meV per magnetic atom, in place of +0.002.", "In its projected form, r²SCAN sees the spin density only along the direction that is being tested, so a tilt of the spins away from that direction has no exchange field.", "The finest k-mesh has 288 points, with a smearing of 0.05 eV. The directions are compared by their free energies at that smearing. The PAW data and the cutoff, of 594 eV, are the defaults of the DFT code.", "The remaining notes are on the crystal's structure and ground state.", "The magnetic order is undecided, since the lowest states are too close to rank with confidence. The spins lie 7.2 Å or more apart and hardly couple, so they would be paramagnetic at all but the lowest temperatures.", "The gap depends on the order: in r²SCAN+U+rVV10 and on the same k-points, another state, with opposed spins and no net moment, has a gap that is 0.07 eV wider."]}, "run_times": {"this_property": ["r²SCAN single point, 2 runs (45 atoms, spin-polarised): 70 s (24 k-points) and 83 s (36 k-points) on 8 vCPUs (Intel Xeon).", "NumPy and SciPy, dipolar sum over the spin density: 76 s on 8 vCPUs (Intel Xeon).", "r²SCAN single point with force-theorem magnetic anisotropy, continued from the converged state (45 atoms, 36 k-points, 288-point k-mesh for the non-self-consistent bands, spin-polarised): 15 min on 8 vCPUs (Intel Xeon).", "Together these used 2.5 vCPU-hours."]}}